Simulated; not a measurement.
{"formula": "K6SBr2Cl2", "space_group": "C2/m", "property": "Bader charges", "method": {"name": "r²SCAN+rVV10, with Bader's analysis of the density", "program": "our DFT code", "known_error": "In our tests on over 100 crystals, our DFT code's and VASP's mean charges of an element differed by 0.01 e in the median, and by about 0.3 e at most, in perchlorates, where our DFT code's match a calculation with all the electrons."}, "notes": ["A Bader charge is not an oxidation state: in a salt it's usually smaller, and in an alloy it also counts how the atoms share the space.", "Our own script averages the atoms' charges, and gives any maximum of the density on a bond between two like atoms of a non-metal or metalloid to those atoms.", "The remaining notes are on the crystal's structure and ground state.", "The gap in r²SCAN+rVV10 is typically 20 to 30% too narrow, by our tests."], "structure": {"cell": {"a": 7.926, "b": 13.602, "c": 7.936, "beta": 110.09}, "sites": [["K", "4i", 0.2299, 0, 0.7723], ["K", "8j", 0.2244, 0.1704, 0.2151], ["S", "2a", 0, 0, 0], ["Br", "4h", 0, 0.1763, 0.5], ["Cl", "4g", 0, 0.3425, 0]], "relaxed_in": "r²SCAN+rVV10", "starting_structure": "a calculated one from the Alexandria database"}, "values": {"mean_charges_e": {"K": 0.83, "S": -1.53, "Br": -0.85, "Cl": -0.86}, "mean_basin_volumes_Å3": {"K": 22.4, "S": 47.0, "Br": 48.7, "Cl": 39.8}}, "ground_state": {"method": "r²SCAN+rVV10", "program": "our DFT code", "energy_above_hull_meV_per_atom": 64, "magnetic_order": "none"}, "notes_on_the_results": {"notes": ["The basins leave out 11% of the cell, where the density is under 0.001 electrons per bohr³."]}, "run_times": {"this_property": ["Our DFT code, r²SCAN+rVV10 single point with Bader charges (11 atoms, 96 k-points): 13 s on 16 vCPUs (Intel Xeon)."]}}